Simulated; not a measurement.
{"formula": "Cs2SnI2Cl4", "space_group": "I4/mmm", "property": "band gap", "method": {"name": "HSE06, without phonons or spin–orbit coupling, but for the values that name the coupling", "program": "dft", "known_error": "In our tests on 31 oxides and halides of Zn, Cd, Ga, In, Ge, Sn or Sb, HSE06's gap was nearly always narrower than the measured one, by 0.55 eV on average."}, "notes": ["The change that spin–orbit coupling makes to the gap is from HSE06 made self-consistent with it."], "structure": {"cell": {"a": 7.911, "c": 10}, "sites": [["Cs", "4d", 0, 0.5, 0.25], ["Sn", "2a", 0, 0, 0], ["I", "4e", 0, 0, 0.2818], ["Cl", "8h", 0.2212, 0.2212, 0]], "relaxed_in": "r²SCAN+rVV10", "starting_structure": "a calculated one, made by putting other elements into a structure from the Materials Project or the Crystallography Open Database and relaxing it with the learned potential PET-OMat"}, "values": {"band_gap_eV": 2.18, "gap_type": "direct", "valence_top_at": "Γ", "conduction_bottom_at": "Γ", "least_direct_gap_eV": 2.18, "band_gap_with_spin_orbit_eV": 1.94, "least_direct_gap_with_spin_orbit_eV": 1.94}, "ground_state": {"method": "r²SCAN+rVV10", "program": "dft", "energy_above_hull_meV_per_atom": 19, "band_gap_eV": 1.54, "band_gap_with_spin_orbit_eV": 1.32, "magnetic_order": "none"}, "run_times": {"this_property": ["HSE06 single point with band energies (9 atoms, 3×3×3 k-mesh, bands at 4 k-points): 8 s on 16 vCPUs (AMD EPYC).", "HSE06 single point (9 atoms, 16 k-points): 10 s on 16 vCPUs (Intel Xeon).", "HSE06+SOC single point (9 atoms, 16 k-points): 42 s on 16 vCPUs (AMD EPYC).", "Together these used 16 vCPU-minutes."]}}